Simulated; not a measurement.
{"formula": "Ti2VS6", "space_group": "P-1", "property": "band gap", "method": {"name": "HSE06, without phonons or spin–orbit coupling", "program": "dft", "known_error": "In our tests on 44 magnetic insulators of 3d metals, HSE06 missed the measured gap, mostly an edge of absorption, by 0.7 eV on average, and was usually too wide."}, "notes": ["The least direct gap is taken within one spin.", "HSE06's band edges were sought on its k-mesh, at points where the ground state's bands lie at or near their edges, and where its own levels pointed to a narrower gap. So a place that symmetry doesn't fix is usually taken from those bands, and is only rough.", "HSE06 can open a false gap in a magnetic chalcogenide, pnictide or intermetallic compound of V, Cr, Fe, Co or Ni that is really a metal, or make a real gap far too wide: in one of our tests three times the measured one.", "Coordinates of k are in the reciprocal axes of the conventional cell.", "The remaining notes are on the crystal's structure and ground state.", "r²SCAN+rVV10 can give a metal moments that are too large, or that the real one lacks, and can choose the wrong order."], "caution": "The crystal's structure or ground state is in some doubt; see the notes after the results.", "values": {"band_gap_eV": 0.47, "gap_type": "indirect", "valence_top_at": "Γ", "conduction_bottom_at": "near k = (0.25, −0.25, 0.08)", "least_direct_gap_eV": 0.52, "least_direct_gap_at": "Γ"}, "structure": {"cell": {"a": 6.671, "b": 6.741, "c": 8.183, "alpha": 90.27, "beta": 107.27, "gamma": 104.8}, "sites": [["Ti", "2i", 0.1617, 0.4073, 0.1598], ["Ti", "2i", 0.1761, 0.9216, 0.1823], ["V", "2i", 0.4928, 0.7244, 0.4934], ["S", "2i", 0.1061, 0.901, 0.8601], ["S", "2i", 0.1101, 0.4046, 0.862], ["S", "2i", 0.225, 0.4317, 0.478], ["S", "2i", 0.2383, 0.9326, 0.475], ["S", "2i", 0.4442, 0.2364, 0.1981], ["S", "2i", 0.447, 0.7354, 0.2017]], "relaxed_in": "r²SCAN+rVV10", "starting_structure": "a calculated one from the Alexandria database"}, "ground_state": {"method": "r²SCAN+rVV10", "program": "dft", "energy_above_hull_meV_per_atom": 26, "band_gap_eV": 0.0, "magnetic_order": "ferromagnetic", "kind_of_order_is_decided_in_this_method": false}, "notes_on_the_results": {"notes": ["Both edges belong to the majority spin.", "The remaining notes are on the crystal's structure and ground state.", "The crystal's relaxation began in space group C2/m with 9 atoms in the primitive cell, and didn't keep that symmetry.", "The magnetic order is undecided, since an order that lay near or below parallel spins in rougher runs has no final run on this structure.", "The ground state's bands, in r²SCAN+rVV10, touch or overlap only slightly, and that functional can close a real gap."]}, "run_times": {"this_property": ["HSE06 single point with band energies, 3 runs (18 atoms, 48 k-points, spin-polarised): from 75 s to 78 s (both of those: bands at 9 k-points) on 32 vCPUs (AMD EPYC), summing to 3.8 min.", "PBEsol+U single point, 6 runs (18 atoms, 12 k-points, spin-polarised): 15 to 17 s each on 4 vCPUs (AMD EPYC), summing to 94 s.", "PBEsol+U search for the lowest filling of the orbitals (18 atoms, 12 k-points, spin-polarised, light settings): 1.8 min on 4 vCPUs (AMD EPYC).", "Together these used 2.3 vCPU-hours."]}}